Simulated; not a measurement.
{"formula": "Ti4Ni2O", "space_group": "Fd-3m", "property": "the elastic constants, and the bulk, shear and Young's moduli", "method": {"name": "small strains, starting from the crystal as relaxed in r²SCAN+D3", "program": "our DFT code", "run_in": "r²SCAN+D3", "as_run": ["Our DFT code strained the relaxed crystal, in r²SCAN+D3."], "in_general": "The cell is strained slightly along each independent direction, its atoms are relaxed, and the elastic constants are read from the stresses, in the ground state's own method and magnetic order. The moduli are Hill's means for a dense polycrystal at 0 K. They say how a perfect crystal gives at first, and nothing of when it yields or breaks. Our DFT code, VASP or ABINIT gives the forces and stresses, and our own scripts fit the constants to them. Outside our DFT code they also relax the atoms, and they correct VASP's stress for its cutoff."}, "notes": ["Our DFT code strained the relaxed crystal, in r²SCAN+D3."], "values": {"bulk_modulus_in_GPa": 190, "shear_modulus_in_GPa": 102, "Young's_modulus_in_GPa": 259}, "structure": {"origin_choice": 2, "cell": {"a": 11.212}, "sites": [["Ti", "16c", 0, 0, 0], ["Ti", "48f", 0.4419, 0.125, 0.125], ["Ni", "32e", 0.2077, 0.2077, 0.2077], ["O", "16d", 0.5, 0.5, 0.5]], "relaxed_in": "r²SCAN+D3", "starting_structure": "a measured one from the Crystallography Open Database"}, "notes_on_the_results": {"notes": ["Elastic constants in GPa (atoms relaxed under strains of about 2%): C₁₁ = 322, C₁₂ = 123, C₄₄ = 103.", "A polycrystal, by Hill's mean: bulk modulus 190 GPa, shear modulus 102 GPa, Young's modulus 259 GPa, Poisson's ratio 0.27."]}, "run_times": {"this_calculation": ["Our DFT code, r²SCAN+D3 relaxation in a fixed cell for the elastic constants, 3 runs (28 atoms, 9×9×9 k-mesh, spin-polarised): from 94 s (3 steps) to 31 min (6 steps) on 16 vCPUs, summing to 41 min."]}}